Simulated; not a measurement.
{"formula": "P4S3I2", "space_group": "P-1", "property": "refractive index and optical absorption", "method": {"name": "r²SCAN+rVV10 by independent particles, moved to HSE06's gap, without excitons, local fields, phonons or spin–orbit coupling", "program": "dft", "known_error": "In our tests on three crystals of molecules or rare-gas atoms the refractive index was 6 to 9% too high, partly because their relaxed cells are denser than the measured ones."}, "notes": ["Local fields, which are strong in a molecule or a molecular ion, would lower the index most along its bonds, and can halve the birefringence. If p, d or f levels of I form a band edge, spin–orbit coupling mixes them, which can brighten a weak or forbidden transition, though not one that parity forbids, and can shrink the spread between polarisations.", "The onsets rest on HSE06's gap, which is too narrow in such crystals, and leave out excitons, which lower a real edge and so take back much of that error, or reverse it. In our two tests, that gap lay 0.3 and 0.4 eV above the measured edge of absorption.", "Coordinates of k are in the reciprocal axes of the conventional cell.", "The remaining notes are on the crystal's structure and ground state.", "In a crystal of molecules, the gap in r²SCAN+rVV10 was typically 35 to 45% narrower than by G₀W₀ in our tests."], "values": {"refractive_index_at_long_wavelengths": 2.39, "electronic_permittivity": 5.73, "refractive_index_at_589_nm": 2.56, "refractive_index_at_589_nm_by_polarisation": {"at 27° from c": 2.43, "at 19° from b": 2.6, "at 32° from a": 2.66}, "birefringence_at_long_wavelengths": 0.162, "birefringence_at_589_nm": 0.227, "abbe_number": 9.5, "onset_of_direct_absorption_at_1_per_μm_eV": 2.92, "onset_above_band_gap_eV": 0.04, "onset_of_direct_absorption_at_10_per_μm_eV": 3.1, "direct_absorption_at_589_nm_per_μm": 0, "efficiency_of_an_ideal_solar_cell_0.5_μm_thick_by_direct_absorption_percent": 5.5}, "structure": {"cell": {"a": 7.287, "b": 7.345, "c": 19.516, "alpha": 94.7, "beta": 90.34, "gamma": 90.75}, "sites": [["P", "2i", 0.0087, 0.3967, 0.3807], ["P", "2i", 0.0601, 0.9401, 0.3995], ["P", "2i", 0.0679, 0.4814, 0.8816], ["P", "2i", 0.1044, 0.2767, 0.9578], ["P", "2i", 0.1894, 0.9933, 0.6589], ["P", "2i", 0.2142, 0.6182, 0.5433], ["P", "2i", 0.4493, 0.2864, 0.8403], ["P", "2i", 0.4662, 0.4494, 0.1048], ["S", "2i", 0.1026, 0.7591, 0.705], ["S", "2i", 0.1701, 0.2027, 0.4298], ["S", "2i", 0.1994, 0.3537, 0.7955], ["S", "2i", 0.2781, 0.6585, 0.9279], ["S", "2i", 0.3256, 0.8839, 0.5683], ["S", "2i", 0.3665, 0.1695, 0.9321], ["I", "2i", 0.1099, 0.9572, 0.0991], ["I", "2i", 0.2551, 0.8441, 0.298], ["I", "2i", 0.3971, 0.2834, 0.2084], ["I", "2i", 0.4327, 0.4185, 0.6]], "relaxed_in": "r²SCAN+rVV10", "starting_structure": "a measured one from the Crystallography Open Database"}, "ground_state": {"method": "r²SCAN+rVV10", "program": "dft", "energy_above_hull_meV_per_atom": 0, "magnetic_order": "none"}, "notes_on_the_results": {"notes": ["Every transition is moved up by 0.64 eV, which makes the least direct gap 2.90 eV, as in HSE06. That is also its band gap, to within 0.02 eV.", "The transition across r²SCAN+rVV10's least direct gap, at the zone-boundary point k = (0.5, 0, 0), is weak: its Kane energy 2|p|²/m is 0.16 eV, as a mean over polarisations. The first transition at that point whose mean Kane energy is 1 eV or more lies 0.82 eV higher.", "Some polarisation reaches 1 per μm at 2.90 eV, and at 2.99 eV all of them do, a spread of 0.08 eV. The first polarisation lies at 29° from c and the last at 41° from a, 81° apart.", "Up to 10 eV, the mean ε₂, smoothed by 0.1 eV, has peaks of 7.1 at 5.3 eV and 6.7 at 8.4 eV.", "Sunlight (AM1.5G) offers 2.5 mA/cm² above the band gap of 2.89 eV, of which a film 500 nm thick on a mirror, with no reflection at its front, absorbs 2.3. With only the radiative loss of a perfect absorber with that gap, a film's efficiency would be 5.5%.", "The remaining notes are on the crystal's structure and ground state.", "An estimate puts this formula's other structure higher. It rests on a stored DFT result in the DFT code's r²SCAN+D4, shifted by a fit to the scale of the DFT code's r²SCAN+rVV10. Only the shift depends on a structure that a learned potential relaxed."]}, "run_times": {"this_property": ["HSE06 single point with band energies (36 atoms, 9 k-points, bands at 11 k-points): 67 s on 32 vCPUs (Intel Xeon).", "r²SCAN+rVV10 single point with independent-particle optics (36 atoms, 16 k-points, 327 bands, k·p interpolation between the k-points): 1.7 min on 16 vCPUs (Intel Xeon).", "r²SCAN+rVV10 single point with independent-particle optics (36 atoms, 16 k-points, 1 k-point for the optics, 66 empty bands): 53 s on 16 vCPUs (Intel Xeon).", "Together these used 77 vCPU-minutes."]}}